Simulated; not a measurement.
{"series": "on hydroxylated α-Al₂O₃(0001), with 15.3 bridging OH per nm²: AsL₃ binds at O–H and loses L as HL", "what_changes": "the ligand L", "about": "These values are gathered from the members' own records, and the series may have further members that aren't given here. A pair of members is compared in the methods that have both. The methods disagree on it if two put it in opposite orders, each by more than any stated margin, and it's otherwise too close to tell if one is within that margin. Signs are counted likewise. A percentage is null where the mean size is within the margin. Agreement between methods doesn't show that they're right.", "quantities": [{"quantity": "the largest rise on the whole way from the reactants to the products, any desorption included, in eV", "methods_and_checks": ["Plane-wave PAW DFT on slabs in VASP 6.6.1, with no zero-point terms. A learned potential proposed the structures, r²SCAN+rVV10 converged them, and any other method is a single point on those. This sort of step missed our check against measurements. Against 4 measured apparent activation energies, of silanes with silica's OH and of water with Al–CH₃, with zero-point terms added, r²SCAN+rVV10 was off by 0.27 eV on average (31% of their mean size), and too low in 2. On the same structures the error was 0.26 eV (30%) in HSE06-D3(BJ), 0.28 eV (33%) in rev-vdW-DF2, 0.48 eV (56%) in RPBE. Of 5 differences over 0.3 eV between those cases, r²SCAN+rVV10 had the right sign in 3, and was off by 0.45 eV (55%) on average. One reference was measured in supercritical CO₂, and one is our slope through two measured rates. No barrier of a metal precursor, or on a nitride, was checked. As a rough test of energies, one molecule's ligand exchanges in r²SCAN+rVV10 released this share of a whole cycle's measured heat, which includes the film's condensation: 72% for Al₂O₃. These checks, and any counts of repeated searches, are from calculations in our DFT code, another code. On our DFT code's structures for 81 cases, VASP's barriers and energies differed from that code's by a mean 0.016 eV in r²SCAN+rVV10 (1.4% of their mean size), by 0.009 eV or less in HSE06-D3(BJ) and RPBE (under 1%), and by 0.031 eV in rev-vdW-DF2 (3%). In the 38 quickest of 64 cases that were repeated whole, r²SCAN+rVV10's values differed by a median 0.013 eV (1%). But three of those searches ended with another path or site, and had values up to fourfold, or 1.5 eV, apart. RPBE has no dispersion term, so can put a state that dispersion binds, as it does a large adsorbed molecule, far too high. The methods' agreement is therefore also counted without it."], "members": [{"member": "Cl", "r²SCAN+rVV10": 0.58, "HSE06-D3(BJ)": 0.55, "rev-vdW-DF2": 0.53, "RPBE": 0.86}, {"member": "NMe₂", "note": "Its own record lists a doubt.", "r²SCAN+rVV10": 1.27, "HSE06-D3(BJ)": 1.31, "rev-vdW-DF2": 1.13, "RPBE": 2.14}], "agreement": {"margin": 0.03, "all methods but RPBE": {"on_each_member's_sign": {"agree": 2, "disagree": 0}, "on_each_pair's_order": {"agree": 1, "disagree": 0}}, "all methods": {"on_each_member's_sign": {"agree": 2, "disagree": 0}, "on_each_pair's_order": {"agree": 1, "disagree": 0}}, "HSE06-D3(BJ) against r²SCAN+rVV10": {"on_each_member's_sign": {"agree": 2, "disagree": 0}, "on_each_pair's_order": {"agree": 1, "disagree": 0}, "mean_difference": 0.005, "mean_absolute_difference_as_percent_of_the_mean_size": 3.8, "mean_absolute_difference_in_changes_between_members_as_percent_of_their_mean_size": 10.1}, "rev-vdW-DF2 against r²SCAN+rVV10": {"on_each_member's_sign": {"agree": 2, "disagree": 0}, "on_each_pair's_order": {"agree": 1, "disagree": 0}, "mean_difference": -0.095, "mean_absolute_difference_as_percent_of_the_mean_size": 10.3, "mean_absolute_difference_in_changes_between_members_as_percent_of_their_mean_size": 13.0}, "RPBE against r²SCAN+rVV10": {"on_each_member's_sign": {"agree": 2, "disagree": 0}, "on_each_pair's_order": {"agree": 1, "disagree": 0}, "mean_difference": 0.575, "mean_absolute_difference_as_percent_of_the_mean_size": 62.2, "mean_absolute_difference_in_changes_between_members_as_percent_of_their_mean_size": 85.5}}}, {"quantity": "the adsorption energy, in eV", "methods_and_checks": ["Plane-wave PAW DFT on slabs in VASP 6.6.1, with no zero-point terms. A learned potential proposed the structures, r²SCAN+rVV10 converged them, and any other method is a single point on those. This sort of step missed our check against measurements. Against 4 measured apparent activation energies, of silanes with silica's OH and of water with Al–CH₃, with zero-point terms added, r²SCAN+rVV10 was off by 0.27 eV on average (31% of their mean size), and too low in 2. On the same structures the error was 0.26 eV (30%) in HSE06-D3(BJ), 0.28 eV (33%) in rev-vdW-DF2, 0.48 eV (56%) in RPBE. Of 5 differences over 0.3 eV between those cases, r²SCAN+rVV10 had the right sign in 3, and was off by 0.45 eV (55%) on average. One reference was measured in supercritical CO₂, and one is our slope through two measured rates. No barrier of a metal precursor, or on a nitride, was checked. As a rough test of energies, one molecule's ligand exchanges in r²SCAN+rVV10 released this share of a whole cycle's measured heat, which includes the film's condensation: 72% for Al₂O₃. These checks, and any counts of repeated searches, are from calculations in our DFT code, another code. On our DFT code's structures for 81 cases, VASP's barriers and energies differed from that code's by a mean 0.016 eV in r²SCAN+rVV10 (1.4% of their mean size), by 0.009 eV or less in HSE06-D3(BJ) and RPBE (under 1%), and by 0.031 eV in rev-vdW-DF2 (3%). In the 38 quickest of 64 cases that were repeated whole, r²SCAN+rVV10's values differed by a median 0.013 eV (1%). But three of those searches ended with another path or site, and had values up to fourfold, or 1.5 eV, apart. RPBE has no dispersion term, so can put a state that dispersion binds, as it does a large adsorbed molecule, far too high. The methods' agreement is therefore also counted without it."], "members": [{"member": "Cl", "r²SCAN+rVV10": -0.82, "HSE06-D3(BJ)": -0.95, "rev-vdW-DF2": -0.8, "RPBE": 0.07}, {"member": "NMe₂", "note": "Its own record lists a doubt.", "r²SCAN+rVV10": -0.86, "HSE06-D3(BJ)": -0.91, "rev-vdW-DF2": -0.74, "RPBE": 0.4}], "agreement": {"margin": 0.03, "all methods but RPBE": {"on_each_member's_sign": {"agree": 2, "disagree": 0}, "on_each_pair's_order": {"agree": 0, "disagree": 1}}, "all methods": {"on_each_member's_sign": {"agree": 0, "disagree": 2}, "on_each_pair's_order": {"agree": 0, "disagree": 1}}, "HSE06-D3(BJ) against r²SCAN+rVV10": {"on_each_member's_sign": {"agree": 2, "disagree": 0}, "on_each_pair's_order": {"agree": 0, "disagree": 1}, "mean_difference": -0.09, "mean_absolute_difference_as_percent_of_the_mean_size": 10.7, "mean_absolute_difference_in_changes_between_members_as_percent_of_their_mean_size": 200.0}, "rev-vdW-DF2 against r²SCAN+rVV10": {"on_each_member's_sign": {"agree": 2, "disagree": 0}, "on_each_pair's_order": {"agree": 0, "disagree": 1}, "mean_difference": 0.07, "mean_absolute_difference_as_percent_of_the_mean_size": 8.3, "mean_absolute_difference_in_changes_between_members_as_percent_of_their_mean_size": 250.0}, "RPBE against r²SCAN+rVV10": {"on_each_member's_sign": {"agree": 0, "disagree": 2}, "on_each_pair's_order": {"agree": 0, "disagree": 1}, "mean_difference": 1.07, "mean_absolute_difference_as_percent_of_the_mean_size": 128.0, "mean_absolute_difference_in_changes_between_members_as_percent_of_their_mean_size": 925.0}}}, {"quantity": "the reaction energy, in eV", "methods_and_checks": ["Plane-wave PAW DFT on slabs in VASP 6.6.1, with no zero-point terms. A learned potential proposed the structures, r²SCAN+rVV10 converged them, and any other method is a single point on those. This sort of step missed our check against measurements. Against 4 measured apparent activation energies, of silanes with silica's OH and of water with Al–CH₃, with zero-point terms added, r²SCAN+rVV10 was off by 0.27 eV on average (31% of their mean size), and too low in 2. On the same structures the error was 0.26 eV (30%) in HSE06-D3(BJ), 0.28 eV (33%) in rev-vdW-DF2, 0.48 eV (56%) in RPBE. Of 5 differences over 0.3 eV between those cases, r²SCAN+rVV10 had the right sign in 3, and was off by 0.45 eV (55%) on average. One reference was measured in supercritical CO₂, and one is our slope through two measured rates. No barrier of a metal precursor, or on a nitride, was checked. As a rough test of energies, one molecule's ligand exchanges in r²SCAN+rVV10 released this share of a whole cycle's measured heat, which includes the film's condensation: 72% for Al₂O₃. These checks, and any counts of repeated searches, are from calculations in our DFT code, another code. On our DFT code's structures for 81 cases, VASP's barriers and energies differed from that code's by a mean 0.016 eV in r²SCAN+rVV10 (1.4% of their mean size), by 0.009 eV or less in HSE06-D3(BJ) and RPBE (under 1%), and by 0.031 eV in rev-vdW-DF2 (3%). In the 38 quickest of 64 cases that were repeated whole, r²SCAN+rVV10's values differed by a median 0.013 eV (1%). But three of those searches ended with another path or site, and had values up to fourfold, or 1.5 eV, apart. RPBE has no dispersion term, so can put a state that dispersion binds, as it does a large adsorbed molecule, far too high. The methods' agreement is therefore also counted without it."], "members": [{"member": "Cl", "r²SCAN+rVV10": -0.31, "HSE06-D3(BJ)": -0.48, "rev-vdW-DF2": -0.3, "RPBE": 0.48}, {"member": "NMe₂", "note": "Its own record lists a doubt.", "r²SCAN+rVV10": -0.66, "HSE06-D3(BJ)": -0.83, "rev-vdW-DF2": -0.62, "RPBE": 0.33}], "agreement": {"margin": 0.03, "all methods but RPBE": {"on_each_member's_sign": {"agree": 2, "disagree": 0}, "on_each_pair's_order": {"agree": 1, "disagree": 0}}, "all methods": {"on_each_member's_sign": {"agree": 0, "disagree": 2}, "on_each_pair's_order": {"agree": 1, "disagree": 0}}, "HSE06-D3(BJ) against r²SCAN+rVV10": {"on_each_member's_sign": {"agree": 2, "disagree": 0}, "on_each_pair's_order": {"agree": 1, "disagree": 0}, "mean_difference": -0.17, "mean_absolute_difference_as_percent_of_the_mean_size": 35.1, "mean_absolute_difference_in_changes_between_members_as_percent_of_their_mean_size": 0.0}, "rev-vdW-DF2 against r²SCAN+rVV10": {"on_each_member's_sign": {"agree": 2, "disagree": 0}, "on_each_pair's_order": {"agree": 1, "disagree": 0}, "mean_difference": 0.025, "mean_absolute_difference_as_percent_of_the_mean_size": 5.2, "mean_absolute_difference_in_changes_between_members_as_percent_of_their_mean_size": 8.6}, "RPBE against r²SCAN+rVV10": {"on_each_member's_sign": {"agree": 0, "disagree": 2}, "on_each_pair's_order": {"agree": 1, "disagree": 0}, "mean_difference": 0.89, "mean_absolute_difference_as_percent_of_the_mean_size": 183.5, "mean_absolute_difference_in_changes_between_members_as_percent_of_their_mean_size": 57.1}}}]}